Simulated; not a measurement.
{"film": "Mo", "face": "Mo(110)", "precursor": "MoOCl4", "co_reactants": ["SiH4"], "about": "A calculated cycle of thermal atomic layer deposition (ALD), in growth on one face of the film itself, so it says nothing of nucleation on another material. Its values are calculated, and use a measurement only where they say so. The precursor and the process may never have been tried, and volatility wasn't calculated. * marks an adsorbed species, (g) a gas and (s) a solid. Formulas show which atoms are joined, and no multiple bonds.", "caveat": "In rev-vdW-DF2's tests of this slab with Cl, CO and an adatom, a finer k-mesh than the energies' moved an energy of adsorption by up to 0.03 eV (1.5%), a wider cell (where the site was the same) by 0.02 eV (0.8%), and more held layers by 0.02 eV (0.9%), where the percentages are of those energies' mean size.", "series": ["Thermal ALD on Mo(110) with SiH4, in which the metal's precursor changes", "Thermal ALD on Mo(110) from MoOCl4, in which the co-reactant changes", "Thermal ALD from MoOCl4 and SiH4, in which the film or its face changes"], "conditions": "MoOCl4 at 10 Pa for 2 s, then SiH4 at 100 Pa for 10 s, each followed by 5 s in vacuum.", "method": {"slab": "The slab was cut from the crystal at rev-vdW-DF2's lattice (a = 3.149 Å), and is 6.7 Å thick, with its lowest 50% of atoms held.", "dft": "Plane-wave PAW DFT in our DFT code. Each adsorbed fragment and each step was calculated alone on a slab about 11 to 14 Å wide. Learned potentials proposed poses and paths, and rev-vdW-DF2 gave the structures and the adsorbates' harmonic vibrations. r²SCAN+rVV10, optB88-vdW and RPBE are single points on those. optB88-vdW is close kin to rev-vdW-DF2, so their agreement shows little. RPBE has no dispersion, and can leave a molecule unbound on those structures, which acts as a false barrier to its landing, so its kinetics means little for bulky precursors.", "network": "The steps were listed by rule: the loss of each ligand, the scissions of small fragments, chosen transfers of H and of ligands, and the ways to volatile products. A step outside that list may be faster. A metal complex or silane that any of our cycles doses is taken only in the pose in which it lands, even where a step makes it on the face. Some have a form that is lower by 0.2 to about 2 eV, so such a step can be far too slow.", "rates": "Harmonic transition-state theory, on the adsorbates' own modes less a saddle's lowest, with those under 50 cm⁻¹ raised to that, and ideal gases with their full entropy. There's no tunnelling, and equivalent paths count once. Diffusion and a molecule's landing in its adsorbed state are assumed to have no barrier. An atom joins or leaves a solid, with no barrier, as a bare adatom. On a flat face a lone one usually lies well above the solid, so the last ligand may leave more easily at a real step or island. A metal atom can also do so with one of the face's O, as at a kink, and in a further run with one halogen. Either can give etching, which may or may not be real. Where DFT's layers of a compound film's own elements, or of Al or Zn, gather into islands, atoms also pass straight between those and the solids, which can speed etching as well as growth, though a step's values are a lone adatom's. Other atoms first have to leave theirs.", "simulation": "Our own mean-field rate equations, with 15 sites a nm² and nothing fitted to measurements, ran from the clean face for up to 100 cycles. Residues can go on building up for thousands, so even a growth that isn't marked as still changing may later fall, or stop. By-products never return, one with a metal, Si or B but no C or H leaves no faster than its vapour pressure in that functional allows (where it isn't also a reactant, and the calculated solids and 100 Pa of O2 can make it up; RPBE's is often many powers of ten above the others', and can give false etching), and the face keeps its structure. In a cycle, residues stay on top and block the face, and a solid that their chemical potentials favour is only noted. The precursor was also run by itself, on the steps that all its cycles on this face share, and once more with its metal's carbides, nitrides, oxides and phosphides free to grow and one atomic layer of the film within reach. Any carbon of its own can also become graphite, with no barrier, in a third such run, and in no other. In those three its own O, and its N except on a nitride, are crowded as its other fragments are. No other solid has a surface of its own, so the model can miss the growth of an oxide that ends a real window. The cycles ended sooner only where they repeated exactly, or were very slow to integrate. Any others are marked as still changing if their deposit varied by over 5% plus 0.005 atoms a nm² in the last 30, unless they swing. A swing's mean can depend on the time steps. Si or B that nothing takes up stays adsorbed, so its dose limits itself by assumption. Bare foreign adatoms that are under 1e-20 a site name no solid, unless the face also holds islands of them, or bare carbon chains.", "crowding": "A fragment's binding weakens as in DFT's layers of it, or of one with the same two or more atoms other than H, and steeply beyond the densest, which a small cell can make too sharp for a large ligand. Any other, and NH3, is raised by the layer's spreading pressure times its van der Waals footprint, and if it's volatile by at most its binding. Any attraction in DFT's layers is left out, unless single atoms gather into islands. A gas with a calculated vapour pressure counts as volatile above 1e-4 Pa, a sharp switch that can itself start or stop the growth. Only this cycle's own layers lend their curves, so another cycle on this face may crowd the same fragment differently. A molecule that may lie on top of the layer takes almost no room, so one that evaporates slowly can pile up past a layer. A metal complex's saddle is raised as its reactants are, and any other by the mean of its two sides. There are no hydrogen bonds between unlike species, so NH3 and H2O are hindered too much. In 5678 of our rev-vdW-DF2 calculations of a fragment or a saddle in a layer of another, made after this rule was chosen, the mean rise was 0.52 eV, and 0.80 eV by this rule, whose mean error was 0.50 eV (77% of the rises' mean size). 40% of those layers were of O, CO, Cl or F, and 75% on pure metals. A full layer can jam, since a step's products need their whole size in it, which can give a false lack of growth. Growth can be very sensitive to those sizes: making one residue 7% smaller cut one cycle's a hundredfold, and giving fragments that differ only in H their own sizes, in place of one, moved some onsets by over 200 K, in several functionals alike. The model also assumes that H crowds only H, that bare metal atoms crowd only each other, that a co-reactant's own O, N, halogen, Si, B, Al or Zn species crowd only each other (but for O beside a halide or oxide precursor), and that all the rest crowd each other. In DFT's layers those groups do crowd each other. The assumption stands in for a real layer's defects and for reactions on top of it, so the groups' amounts can add up to more than a real face holds. One further run has a single group."}, "checks_against_measurements": ["This model missed our pass mark against published processes (70% of each outcome right, and temperatures within 50 K, better than guessing their median and 75% in order). So did an earlier version, whose cases guided its changes. It ran at its own doses, on flat faces, and is fitted to no case, but wasn't built blind to any. Growth counted, self-limited or not, at any temperature that the paper tried, unless one foreign solid stayed favoured. The figures are rev-vdW-DF2's. Its new cases are too few for a pass. Of 6 processes that grew the metal, it grew it in 3, but all of those are just old cases with one more dose. In 6 that grew an oxide or a nitride, it grew no metal, but nothing else either. For 7 precursors, its temperatures of decomposition were a mean 219 K from the published ones (42% of the absolute temperature; +162 K with its sign), or 120 K (23%; +40 K) if their carbon can become graphite, against 85 K for guessing their median. Many of the published ones are only upper bounds, and one is disputed. On the old cases, which are no test of the changes, it grew the metal in 19 of the 24 that did (RPBE in 4, and rev-vdW-DF2 in 2 if every adsorbate crowds every other), and wrongly in 3 of the 11 that didn't. It was off by 78 K (16%; +58 K) in 18 lowest reported temperatures of growth, against 47 K for guessing, and by 267 K (50%; +255 K) in 8 of decomposition, or 126 K (24%; +37 K) with graphite, against 86 K. Temperatures outside 50 to 650 °C count as those ends, and without graphite 9 of the 15 precursors didn't decompose below 650 °C. Most of the processes that grew the metal burn the ligands of Ru, Rh or Ir, and none confirms the model's growth from a chloride, or of a silicide or an aluminide.", "Against the tabulated enthalpies of 26 whole reactions of 12 precursors (halides, carbonyls and RuO₄), for each molecule of precursor, the mean absolute error was 1.57 eV (47% of the mean size) in rev-vdW-DF2, 1.59 (47%) in r²SCAN+rVV10, 1.94 (57%) in optB88-vdW and 1.76 (52%) in RPBE. Every one was too far uphill in every method, so the methods' spread doesn't show this error. VASP repeated three of them in all but RPBE, and was a further 0.05 to 0.36 eV uphill (2% to 13% of the error). In rev-vdW-DF2, 93 differences between them of over 0.3 eV (5.1 on average) were 15% off, and 95% had the right sign. So rev-vdW-DF2 missed our pass mark (0.5 eV and 15%). For 3 that burn two precursors' ligands, the mean absolute error was 5.53 eV (8.9% of the mean size) in rev-vdW-DF2, 4.46 (7.1%) in r²SCAN+rVV10, 5.67 (9.1%) in optB88-vdW and 4.88 (7.8%) in RPBE. So rev-vdW-DF2 missed our pass mark (the same).", "Against 15 barriers of small molecules on Ru, Rh, Ir and NiAl, derived from measurements (three are those of functionals that match molecular beams, one of them RPBE), the mean absolute error was 0.41 eV (46% of the mean size) in rev-vdW-DF2, 0.50 (55%) in r²SCAN+rVV10, 0.35 (39%) in optB88-vdW and 0.16 (18%) in RPBE. On average rev-vdW-DF2 put the 7 from the gas 0.56 eV (77%) too low, the 5 splittings on the surface 0.29 eV (31%) too low and the 3 recombinations 0.28 eV (22%) too high. In rev-vdW-DF2, 29 differences between them of over 0.2 eV (0.87 on average) were 58% off, and 86% had the right sign. So rev-vdW-DF2 missed our pass mark (0.2 eV and 25%, with differences under 50% off and 85% right in sign). RPBE met it. Trends between faces are barely tested. No measured case had a halogen, a precursor or a large ligand, or was on Mo or a silicide.", "Against 9 binding energies of H, O and small molecules on Ru, Rh and Ir, derived from measurements, the mean absolute error was 0.33 eV (29% of the mean size) in rev-vdW-DF2, 0.49 (43%) in r²SCAN+rVV10, 0.33 (29%) in optB88-vdW and 0.29 (25%) in RPBE. In rev-vdW-DF2, all of them were too strong. RPBE's error is mostly that of NH₃ and two alkanes, which it binds too weakly or not at all. In rev-vdW-DF2, 7 differences between them of over 0.2 eV (0.61 on average) were 25% off, and 100% had the right sign. So rev-vdW-DF2 missed our pass mark (0.2 eV and 25%, with differences under 50% off and 85% right in sign). Trends between faces are barely tested. No measured case had a halogen, a precursor or a large ligand, or was on Mo or a compound."], "this_network": {"fragments": 45, "steps": {"with a saddle": 54, "with no saddle on their lowest proposed path": 5, "with an estimated top": 3, "dropped, since a fragment of theirs falls apart by itself": 5, "left out for want of a value": 2}, "layers": 8, "left_out": ["MoCl* + H* → Mo* + HCl*", "SiCl* + H* → HCl* + Si*"]}, "how_steps_are_given": "Each functional's list is the reaction energy and the barrier (electronic, in eV), and log10 of the rate constant per second at 200, 300 and 400 °C. All are for the bare face, and count from reactants that lie apart, so crowding changes them. A rate is the constant times each reactant's coverage, and a landing's is for one site at its dose's pressure. The bonds and the prefactor are rev-vdW-DF2's, and the prefactor goes with the electronic barrier at 300 °C. The lists of fastest steps rank only scissions, chosen transfers and desorption, and not additions or most other reverse steps, which may be faster.", "cycle": {"simulation": "rev-vdW-DF2's at 400 °C", "outcome": "no growth of Mo, with solid Si favoured", "route": "A closed route for one unit of film, which doesn't run at any useful rate. It's pieced together from the commonest steps in any of that simulation's cycles, with a preference for taking up a co-reactant and for ordinary by-products.", "net": {"reaction": "MoOCl4(g) + 3 SiH4(g) → Mo(s) + 2 SiCl2(g) + SiH3OH(g) + 4 H2(g)", "electronic energy, and free energy at 200, 300 and 400 °C with each gas at 1 bar, in eV": {"rev-vdW-DF2": [-0.24, -2.32, -2.73, -3.15], "r²SCAN+rVV10": [0.18, -1.89, -2.3, -2.72], "optB88-vdW": [-0.03, -2.11, -2.52, -2.94], "RPBE": [0.01, -2.06, -2.48, -2.89]}, "agreement": "The functionals agree on the sign at 300 °C, where they differ by up to 0.43 eV, or 17% of its mean size.", "by_other_methods": {"about": "Enthalpy at 298 K, partly from measurement. The gases and the solid's free atoms are in each method, in Gaussians, with rev-vdW-DF2's vibrations. The atoms condense by their elements' measured enthalpies of sublimation (CRC Handbook, 2000), and a compound forms from its elements in rev-vdW-DF2. It has no spin–orbit coupling, whose lowering of a heavy atom would put deposition further downhill. No rate or simulation uses it. Against the tabulated enthalpies of 12 reductions of gaseous halides and oxides by H₂, the mean absolute error was 0.46 eV (20% of the mean size) in ωB97M-V, 0.55 (23%) in ωB97M(2) and 0.35 (15%) in CCSD(T). So ωB97M-V missed our pass mark (0.5 eV and 15%). On the 26 reactions by which the slabs' methods were checked, the mean absolute error was 0.72 eV (21% of the mean size) in ωB97M-V, 0.85 (25%) in ωB97M(2) and 0.32 (9.4%) in CCSD(T). On the 3 that burn ligands, the mean absolute error was 1.68 eV (2.7% of the mean size) in ωB97M-V, 1.68 (2.7%) in ωB97M(2) and 0.32 (2.1%) in CCSD(T) (on the 1 that gave a value). No scored case had Rh or Ir.", "enthalpy_at_25_°C_eV": {"CCSD(T)": -1.66, "ωB97M-V": -2.27, "ωB97M(2)": -1.16}}}, "doses": [{"dose": "MoOCl4", "sum": "MoOCl4(g) + 2 Si* → Mo(s) + 2 SiCl2(g) + O*", "steps": [{"step": "MoOCl4(g) → MoOCl4*", "rev-vdW-DF2": [-6.07, 0.0, 3.7, 3.7, 3.6], "r²SCAN+rVV10": [-6.79, 0.0, 3.7, 3.7, 3.6], "optB88-vdW": [-5.98, 0.0, 3.7, 3.7, 3.6], "RPBE": [-3.88, 0.0, 3.7, 3.7, 3.6]}, {"step": "MoOCl4* → MoCl4* + O*", "note": "In DFT further bonds parted beyond its top.", "rev-vdW-DF2": [-1.16, 0.16, 10.8, 11.0, 11.2], "r²SCAN+rVV10": [-1.18, 0.18, 10.5, 10.8, 11.0], "optB88-vdW": [-1.22, 0.12, 11.1, 11.4, 11.5], "RPBE": [-1.12, 0.12, 11.1, 11.3, 11.5], "bonds_at_the_saddle": "Mo–O 2.56 Å", "log10_prefactor": 12.4}, {"step": "MoCl4* → MoCl2* + 2 Cl*, with no saddle by assumption", "note": "Many starts of MoCl4* fell apart as they relaxed on the learned potential PET-MAD, so the simulation lets it split and rejoin with no saddle, beside any path that has one. DFT didn't test that.", "reaction_energy_eV": {"rev-vdW-DF2": -0.99, "r²SCAN+rVV10": -0.95, "optB88-vdW": -0.99, "RPBE": -1.17}}, {"step": "MoCl2* → MoCl* + Cl*", "rev-vdW-DF2": [0.04, 0.38, 8.8, 9.5, 10.0], "r²SCAN+rVV10": [-0.01, 0.35, 9.1, 9.8, 10.2], "optB88-vdW": [0.06, 0.4, 8.6, 9.3, 9.9], "RPBE": [0.11, 0.49, 7.7, 8.6, 9.2], "bonds_at_the_saddle": "Mo–Cl 2.88 Å", "log10_prefactor": 12.8}, {"step": "MoCl* → Mo* + Cl*", "rev-vdW-DF2": [-0.3, 0.09, 11.7, 11.9, 12.0], "r²SCAN+rVV10": [-0.32, 0.08, 11.8, 12.0, 12.1], "optB88-vdW": [-0.28, 0.09, 11.7, 11.9, 12.0], "RPBE": [-0.19, 0.14, 11.2, 11.5, 11.6], "bonds_at_the_saddle": "Mo–Cl 2.72 Å", "log10_prefactor": 12.7}, {"step": "Cl* + Si* → SiCl*", "times": "2", "rev-vdW-DF2": [0.86, 1.22, -0.1, 2.1, 3.7], "r²SCAN+rVV10": [0.9, 1.31, -1.1, 1.3, 3.0], "optB88-vdW": [0.84, 1.21, 0.0, 2.3, 3.8], "RPBE": [0.49, 1.0, 2.2, 4.1, 5.4], "bonds_at_the_saddle": "Si–Cl 2.17 Å", "log10_prefactor": 12.9}, {"step": "SiCl* + Cl* → SiCl2*", "times": "2", "note": "In DFT further bonds parted beyond its top.", "rev-vdW-DF2": [1.32, 1.33, -1.2, 1.2, 2.9], "r²SCAN+rVV10": [1.5, 1.52, -3.3, -0.5, 1.5], "optB88-vdW": [1.32, 1.32, -1.2, 1.3, 3.0], "RPBE": [1.46, 1.48, -2.9, -0.2, 1.8], "bonds_at_the_saddle": "Cl–Si 2.40 Å", "log10_prefactor": 12.9}, {"step": "SiCl2* → SiCl2(g)", "times": "2", "rev-vdW-DF2": [3.06, 3.06, -15.0, -9.5, -5.6], "r²SCAN+rVV10": [3.47, 3.47, -19.3, -13.1, -8.7], "optB88-vdW": [2.98, 2.98, -14.0, -8.7, -5.0], "RPBE": [2.12, 2.12, -4.8, -1.1, 1.5], "log10_prefactor": 17.5}, {"step": "Mo* → Mo(s)", "reaction_energy_eV": {"rev-vdW-DF2": -1.12, "r²SCAN+rVV10": -1.18, "optB88-vdW": -1.03, "RPBE": -0.99}}]}, {"dose": "SiH4", "sum": "3 SiH4(g) + O* → SiH3OH(g) + 4 H2(g) + 2 Si*", "steps": [{"step": "SiH4(g) → SiH4*", "times": "3", "rev-vdW-DF2": [-2.45, 0.0, 5.2, 5.1, 5.1], "r²SCAN+rVV10": [-2.78, 0.0, 5.2, 5.1, 5.1], "optB88-vdW": [-2.26, 0.0, 5.2, 5.1, 5.1], "RPBE": [-1.83, 0.0, 5.2, 5.1, 5.1]}, {"step": "SiH4* → SiH* + 3 H*, with no saddle by assumption", "times": "3", "note": "Many starts of SiH4* fell apart as they relaxed on the learned potential PET-MAD, so the simulation lets it split and rejoin with no saddle, beside any path that has one. DFT didn't test that.", "reaction_energy_eV": {"rev-vdW-DF2": -1.16, "r²SCAN+rVV10": -1.28, "optB88-vdW": -1.14, "RPBE": -1.11}}, {"step": "SiH* → Si* + H*", "times": "3", "rev-vdW-DF2": [-0.37, 0.33, 10.1, 10.6, 11.0], "r²SCAN+rVV10": [-0.38, 0.41, 9.3, 9.9, 10.4], "optB88-vdW": [-0.34, 0.35, 9.8, 10.4, 10.8], "RPBE": [-0.27, 0.41, 9.2, 9.9, 10.4], "bonds_at_the_saddle": "Si–H 2.07 Å", "log10_prefactor": 13.5}, {"step": "H* + O* → OH*", "rev-vdW-DF2": [1.12, 1.76, -4.9, -1.6, 0.7], "r²SCAN+rVV10": [1.17, 1.86, -5.9, -2.5, 0.0], "optB88-vdW": [1.12, 1.82, -5.4, -2.1, 0.3], "RPBE": [1.11, 1.74, -4.6, -1.4, 0.8], "bonds_at_the_saddle": "O–H 1.16 Å", "log10_prefactor": 13.9}, {"step": "OH* + Si* → SiOH*", "rev-vdW-DF2": [0.29, 1.05, 1.9, 3.8, 5.2], "r²SCAN+rVV10": [0.31, 1.28, -0.5, 1.9, 3.6], "optB88-vdW": [0.3, 1.04, 2.1, 4.0, 5.4], "RPBE": [-0.06, 1.04, 2.0, 4.0, 5.3], "bonds_at_the_saddle": "O–Si 2.38 Å", "log10_prefactor": 13.1}, {"step": "SiOH* + H* → SiHOH*", "rev-vdW-DF2": [0.39, 0.41, 8.6, 9.4, 9.9], "r²SCAN+rVV10": [0.42, 0.44, 8.3, 9.2, 9.7], "optB88-vdW": [0.38, 0.42, 8.6, 9.3, 9.9], "RPBE": [0.37, 0.4, 8.8, 9.5, 10.0], "bonds_at_the_saddle": "Si–H 1.83 Å", "log10_prefactor": 13.0}, {"step": "SiHOH* + H* → SiH2OH*", "rev-vdW-DF2": [0.43, 0.52, 7.8, 8.7, 9.4], "r²SCAN+rVV10": [0.47, 0.56, 7.4, 8.4, 9.1], "optB88-vdW": [0.42, 0.52, 7.8, 8.7, 9.4], "RPBE": [0.43, 0.52, 7.8, 8.7, 9.4], "bonds_at_the_saddle": "Si–H 1.93 Å", "log10_prefactor": 13.3}, {"step": "SiH2OH* + H* → SiH3OH*, with no saddle by assumption", "note": "Many starts of SiH3OH* fell apart as they relaxed on the learned potential PET-MAD, so the simulation lets it split and rejoin with no saddle, beside any path that has one. DFT didn't test that.", "reaction_energy_eV": {"rev-vdW-DF2": 0.36, "r²SCAN+rVV10": 0.38, "optB88-vdW": 0.35, "RPBE": 0.35}}, {"step": "SiH3OH* → SiH3OH(g)", "rev-vdW-DF2": [2.58, 2.58, -10.4, -5.6, -2.3], "r²SCAN+rVV10": [2.93, 2.93, -14.1, -8.7, -4.9], "optB88-vdW": [2.4, 2.4, -8.4, -4.0, -0.9], "RPBE": [1.91, 1.91, -3.3, 0.3, 2.7], "log10_prefactor": 17.1}, {"step": "2 H* → H2*, with no saddle by assumption", "times": "4", "note": "Many starts of H2* fell apart as they relaxed on the learned potential PET-MAD, so the simulation lets it split and rejoin with no saddle, beside any path that has one. DFT didn't test that.", "reaction_energy_eV": {"rev-vdW-DF2": 1.01, "r²SCAN+rVV10": 1.13, "optB88-vdW": 0.99, "RPBE": 0.95}}, {"step": "H2* → H2(g)", "times": "4", "rev-vdW-DF2": [0.4, 0.4, 10.5, 11.1, 11.6], "r²SCAN+rVV10": [0.49, 0.49, 9.5, 10.3, 10.9], "optB88-vdW": [0.35, 0.35, 11.0, 11.6, 11.9], "RPBE": [0.21, 0.21, 12.6, 12.8, 13.0], "log10_prefactor": 14.7}]}]}, "competing_reactions": {"fastest_steps_of_each_reactant_and_ligand": {"MoOCl4*": [{"step": "MoOCl4* → MoOCl2* + 2 Cl*, with no saddle by assumption", "note": "Many starts of MoOCl4* fell apart as they relaxed on the learned potential PET-MAD, so the simulation lets it split and rejoin with no saddle, beside any path that has one. DFT didn't test that.", "reaction_energy_eV": {"rev-vdW-DF2": -1.42, "r²SCAN+rVV10": -1.4, "optB88-vdW": -1.46, "RPBE": -1.45}}, {"step": "MoOCl4* → MoOCl3* + Cl*", "rev-vdW-DF2": [-1.06, 0.0, 12.2, 12.2, 12.2], "r²SCAN+rVV10": [-1.11, 0.0, 12.3, 12.3, 12.3], "optB88-vdW": [-1.06, 0.0, 12.3, 12.3, 12.3], "RPBE": [-0.89, 0.0, 12.3, 12.3, 12.3], "bonds_at_the_saddle": "Mo–Cl 2.58 Å", "log10_prefactor": 12.3}, {"step": "MoOCl4* → MoCl4* + O*", "values": "as above"}, {"step": "MoOCl4* → MoOCl4(g)", "rev-vdW-DF2": [6.07, 6.07, -46.6, -35.5, -27.7], "r²SCAN+rVV10": [6.79, 6.79, -54.3, -41.8, -33.1], "optB88-vdW": [5.98, 5.98, -45.6, -34.7, -27.0], "RPBE": [3.88, 3.88, -23.3, -16.2, -11.3], "log10_prefactor": 17.9}], "SiH4*": [{"step": "SiH4* → SiH3* + H*", "note": "Its lowest proposed path had no saddle. Any further barrier is the height of a pose on that path over the lowest one.", "rev-vdW-DF2": [-0.37, 0.0, 13.0, 13.1, 13.1], "r²SCAN+rVV10": [-0.39, 0.0, 13.0, 13.1, 13.1], "optB88-vdW": [-0.36, 0.0, 13.0, 13.1, 13.1], "RPBE": [-0.36, 0.0, 13.0, 13.1, 13.1], "log10_prefactor": 13.1}, {"step": "SiH4* → SiH* + 3 H*, with no saddle by assumption", "values": "as above"}, {"step": "SiH4* → SiH4(g)", "rev-vdW-DF2": [2.45, 2.45, -10.3, -5.7, -2.6], "r²SCAN+rVV10": [2.78, 2.78, -13.8, -8.7, -5.1], "optB88-vdW": [2.26, 2.26, -8.3, -4.1, -1.2], "RPBE": [1.83, 1.83, -3.6, -0.2, 2.1], "log10_prefactor": 15.8}]}, "the_precursor_alone": {"about": "One dose and purge of the precursor on the clean face at 400 °C, in rev-vdW-DF2's simulation.", "gases_given_off_less_taken_up_per_nm2": {"MoOCl4(g)": -16, "MoCl4(g)": 13, "Cl2(g)": 4.3, "MoOCl3(g)": 1.4, "MoO2Cl2(g)": 0.037}, "left_on_each_nm2": {"O*": 14}, "doubt": "For its gases to leave at 400 °C, the model's crowding has to weaken their binding: MoCl4's by at least 3.1 eV, Cl2's by at least 3.7 eV and MoOCl3's by at least 2.6 eV. On a real face they may stay, or react in another way.", "one_of_its_routes": "MoOCl4(g) → MoCl4(g) + O*", "steps": [{"step": "MoOCl4(g) → MoOCl4*", "values": "as above"}, {"step": "MoOCl4* → MoCl4* + O*", "values": "as above"}, {"step": "MoCl4* → MoCl4(g)", "rev-vdW-DF2": [5.74, 5.74, -42.1, -31.6, -24.3], "r²SCAN+rVV10": [5.91, 5.91, -43.9, -33.1, -25.5], "optB88-vdW": [5.64, 5.64, -41.0, -30.7, -23.5], "RPBE": [3.59, 3.59, -19.2, -12.7, -8.2], "log10_prefactor": 18.9}]}, "by_thermodynamics": {"about": "Each reactant's most favourable overall reaction by itself or with the film, whatever its rate, among the calculated solids and this network's gases, by rev-vdW-DF2's free energy at 300 °C.", "MoOCl4": {"reaction": "3/2 Mo(s) + MoOCl4(g) → 2 MoCl2(s) + 1/2 MoO2(s)", "electronic energy, and free energy at 200, 300 and 400 °C with each gas at 1 bar, in eV": {"rev-vdW-DF2": [-2.94, -1.76, -1.53, -1.3], "r²SCAN+rVV10": [-3.42, -2.24, -2.01, -1.78], "optB88-vdW": [-3.24, -2.06, -1.83, -1.6], "RPBE": [-1.34, -0.16, 0.08, 0.31]}, "agreement": "The functionals disagree on the sign at 300 °C, where they differ by up to 2.09 eV, or 153% of its mean size."}, "SiH4": {"reaction": "3 Mo(s) + SiH4(g) → Mo3Si(s) + 2 H2(g)", "electronic energy, and free energy at 200, 300 and 400 °C with each gas at 1 bar, in eV": {"rev-vdW-DF2": [-1.44, -1.94, -2.03, -2.13], "r²SCAN+rVV10": [-1.55, -2.05, -2.14, -2.23], "optB88-vdW": [-1.19, -1.69, -1.78, -1.88], "RPBE": [-1.24, -1.74, -1.83, -1.93]}, "agreement": "The functionals agree on the sign at 300 °C, where they differ by up to 0.36 eV, or 19% of its mean size."}}, "decomposition_in_the_gas": {"method": "Single points in Gaussian bases in our DFT code, on PBE0-D3(BJ) structures, for the single steps that a search with the learned potential OrbMol-v2 found likeliest. Saddles have transition-state theory's rates, and bonds that break without one a ceiling, from rejoining at every collision. The rates are for 10 Pa of the vapour in 100 Pa of N2, and are forward ones alone, so less is lost where the products rejoin. Surfaces, chains and routes of several steps aren't counted, and can be far faster. Against 5 measured rates of silanes' and aluminium alkyls' eliminations at high pressure, the rates were off by a mean factor of 18.1 in ωB97M-V, 19.8 in PBE0-D3(BJ) and 86.0 in r²SCAN-D4. As free-energy barriers, in ωB97M-V, 8 differences between them of over 0.2 eV (0.68 on average) were 29% off, and 100% had the right sign. So ωB97M-V missed our pass mark (tenfold, with differences under 50% off and 85% right in sign). No transition metal's rate was checked, nor the slowing at low pressure. These rates aren't in the simulation.", "MoOCl4": {"fastest_at_400_°C": "MoOCl4 → MoOCl3 + Cl", "log10 of a ceiling on the calculated channels' forward rate per second at 200, 300 and 400 °C": {"ωB97M-V": [-3.8, -0.9, 1.0], "PBE0-D3(BJ)": [-5.6, -2.3, -0.1], "r²SCAN-D4": [-8.2, -4.3, -1.8], "ωB97M(2)": [-5.7, -2.4, -0.2], "CCSD(T)": [-4.7, -1.6, 0.4]}}, "SiH4": {"fastest_at_400_°C": "SiH4 → SiH2 + H2", "doubts": ["This molecule is one of the check's. At 837 °C and high pressure, ωB97M-V's rate for single molecules is 7.4 times too slow."], "log10 of the calculated channels' forward rate per second at 200, 300 and 400 °C": {"ωB97M-V": [-13.9, -9.4, -6.3], "PBE0-D3(BJ)": [-14.8, -10.2, -6.9], "r²SCAN-D4": [-15.2, -10.5, -7.2], "ωB97M(2)": [-14.9, -10.2, -7.0], "CCSD(T)": [-14.4, -9.8, -6.7]}}}}, "simulated_growth": {"about": "Simulated every 25 °C. Growth is the metal's atoms a nm² in the last cycle, and counts from 0.15. It's unlimited, as in chemical vapour deposition, if it's over 30 or if a dose of the precursor by itself still deposits over a quarter as much after 200 to 1,900 s of it, on the shared steps, which lack any traps or routes that this cycle's add. That deposit may then still be changing, by tenfold or more. What one reactant deposits otherwise is named at about that share, and etching is a net loss of the metal. Such rates assume an endless supply of gas. Self-limited growth needn't be saturated, since the cycle may clear the residues that stop a reactant by itself. A window is where growth is self-limited, the metal's share of the deposit is within 9 at.% of the film's, the precursor doesn't go on depositing with its residues, and no foreign solid is named. One is named only if it's favoured at the end of every dose (in unlimited growth, of the precursor's), among the elements and the incomplete set of compounds, nearly all binary, that were calculated. The face also has to hold over one atom a nm² of each of its foreign elements, even if only in whole ligands, so a solid may be favoured within a window too. Of several, the one that gains most for each of its atoms is named, though another may be more stable. Where the cycles swing, and no solid passes that test in all of them, one that passes it in over half of them is named. Wherever growth passed those tests as self-limited, up to five cycles were also run with the precursor's dose 100 times as long, and likewise with that of any co-reactant with Al or Zn. The precursor's part of a deposit is its metal, and that co-reactant's is all the rest. Unless that part was then under 4.5 atoms a nm², or under 7.5 times the usual growth, whole runs followed with the dose 10 and 100 times as long, and one that swings gives its mean. A rise from one length to the next is steep if each usual dose's length adds over 0.15 atoms a nm², and over a quarter of the usual growth. Growth doesn't count as self-limited where that part passes 45 atoms a nm² (80 for the precursor on a metal, with a co-reactant of Si or B, or with one of Al or Zn where the precursor alone deposits under 0.15) with or after a steep rise, even if it then levels off. Where the hundredfold dose gave under 45, but over 13.5 and over 22.5 times the usual growth, a dose 1,000 times as long was run too, which counts only if its own rise is steep. All those runs start from the clean face, which a longer dose can poison sooner, so a rise can be missed. The amounts are given up to 400 °C, and not for the further runs. All four functionals put every checked deposition from a halide, a carbonyl or RuO4 too far uphill, by about half of its enthalpy's mean size, so a lack of growth, or etching, may be false even where they agree.", "doubt": "MoOCl3 or SiO leaves as fast as its vapour pressure in the model allows at 50 °C in optB88-vdW; 525 °C in RPBE. That rate is an upper bound, and the pressure can be several powers of ten off, so any etching, onset or end of growth there is unsure. Near or below the simulated amounts of O*, DFT's layers rebuild the face or react, so their saturation is unsure, and a real face may go on reacting.", "rev-vdW-DF2": {"outcomes": {"50 to 100 °C": "no growth of Mo, with solid SiO2 favoured", "125 to 650 °C": "no growth of Mo, with solid Si favoured"}, "°C": [100, 150, 200, 250, 300, 350, 400], "Mo in a cycle": [0, 0, 0, 0, 0, 0, 0], "Mo from the precursor alone": [0, 0, 0, 0, 0, 0, 0], "at_400_°C_where_the_cycles_give_no_growth": {"left_on_each_nm2": {"Si*": 18, "O*": 14}}}, "r²SCAN+rVV10": {"outcomes": {"50 to 175 °C": "no growth of Mo, with solid SiO2 favoured", "200 to 650 °C": "no growth of Mo, with solid Si favoured"}, "°C": [100, 150, 200, 250, 300, 350, 400], "Mo in a cycle": [0, 0, 0, 0, 0, 0, 0], "Mo from the precursor alone": [0, 0, 0, 0, 0, 0, 0], "at_400_°C_where_the_cycles_give_no_growth": {"left_on_each_nm2": {"Si*": 18, "O*": 14}}}, "optB88-vdW": {"outcomes": {"50 to 75 °C": "no growth of Mo, with solid SiO2 favoured", "100 to 650 °C": "no growth of Mo, with solid Si favoured"}, "°C": [100, 150, 200, 250, 300, 350, 400], "Mo in a cycle": [0, 0, 0, 0, 0, 0, 0], "Mo from the precursor alone": [0, 0, 0, 0, 0, 0, 0], "where_the_layer_swings_from_cycle_to_cycle_so_that_the_last_ones'_mean_is_given": "50 °C", "at_400_°C_where_the_cycles_give_no_growth": {"left_on_each_nm2": {"Si*": 18, "O*": 14}}}, "RPBE": {"outcomes": {"50 to 500 °C": "no growth of Mo, with solid Si favoured", "525 to 650 °C": "self-limited growth"}, "°C": [100, 150, 200, 250, 300, 350, 400], "Mo in a cycle": [0, 0, 0, 0, 0, 0, 0], "Mo from the precursor alone": [0, 0, 0, 0, 0, 0, 0], "at_400_°C_where_the_cycles_give_no_growth": {"left_on_each_nm2": {"Si*": 18, "O*": 14}}}, "rev-vdW-DF2, if every adsorbate crowds every other": {"50 to 100 °C": "no growth of Mo, with solid MoCl2 favoured", "125 to 650 °C": "no growth of Mo, with solid MoO2 favoured"}, "rev-vdW-DF2, if a metal atom can join or leave the film with one halogen, as at a kink": {"50 to 100 °C": "no growth of Mo, with solid SiO2 favoured", "125 to 650 °C": "no growth of Mo, with solid Si favoured"}}, "one_simulated_cycle": {"about": "Cycle 100 of rev-vdW-DF2's simulation at 400 °C, on each nm². Only the largest amounts are given.", "doses": [{"dose": "MoOCl4", "gases_given_off_less_taken_up": {}, "left_after_its_purge": {"Si*": 18, "O*": 14}}, {"dose": "SiH4", "gases_given_off_less_taken_up": {}, "left_after_its_purge": {"Si*": 18, "O*": 14}}]}, "simulated_window_up_to_400_°C": {"rev-vdW-DF2": "none", "r²SCAN+rVV10": "none", "optB88-vdW": "none", "RPBE": "none", "agreement": "No functional has one.", "rev-vdW-DF2, if every adsorbate crowds every other": "none", "rev-vdW-DF2, if the steps whose tops weren't found have no barrier": "none", "rev-vdW-DF2, if a metal atom can join or leave the film with one halogen, as at a kink": "none"}}